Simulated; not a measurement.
{"formula": "Ba6SnNb4O18", "space_group": "R-3m", "property": "point defect", "of": {"defect": "Ba vacancy", "site": ["Ba", "6c", 0, 0, 0.3614]}, "method": {"name": "r²SCAN supercell at one k-point, searched from several starting structures in PBEsol, corrected for its size, and set against HSE06's band edges", "program": "VASP 6.6.1, with our DFT code for the band edges and the permittivity, and pydefect 0.10.1 for the correction"}, "notes": ["Only the nearest neighbours are listed, so longer bonds may be left out. In such a compound of Nb, HSE06's gap may be too wide as well as too narrow, and the levels' depths err with it. The edges' error also passes into the formation energies of charged states, and of those with a shallow or localised carrier.", "The remaining notes are on the crystal's structure and ground state.", "In a wide-gap oxide of Ti, V, Nb, Ta, Mo or W, the gap in r²SCAN is typically 0 to 15% below the measured edge of absorption, by our tests."], "caution": "Some of these results are doubtful; see the notes after them.", "structure": {"cell": {"a": 5.816, "c": 42.607}, "sites": [["Ba", "6c", 0, 0, 0.086], ["Ba", "6c", 0, 0, 0.1864], ["Ba", "6c", 0, 0, 0.3614], ["Sn", "3a", 0, 0, 0], ["Nb", "6c", 0, 0, 0.2762], ["Nb", "6c", 0, 0, 0.4492], ["O", "18h", 0.1635, 0.8365, 0.6944], ["O", "18h", 0.1636, 0.8364, 0.2521], ["O", "18h", 0.1634, 0.8366, 0.5313]], "relaxed_in": "r²SCAN", "starting_structure": "a calculated one from the Materials Cloud three-dimensional crystals database, as copied in the data set Massive Atomic Diversity"}, "values": {"host_band_gap_eV": 4.76, "stable_charges": [2, -2], "further_charges_may_be_stable": true, "transition_levels": [{"charges": "+2/-2", "above_valence_band_eV": 0.73, "below_conduction_band_eV": 4.04}], "formation_energy_with_fermi_level_at_valence_band_top_eV": {"+2": 2.73, "0": 4.49, "-2": 5.65}, "formation_energy_with_fermi_level_in_mid_gap_eV": 0.89, "growth_for_these_energies": {"favours_the_defect": "most", "chemical_potentials_from_elements_at_0_K_eV": {"Ba": -5.74}, "in_equilibrium_with": ["O₂ gas at 1000 K and 1 bar", "solid Ba₅Nb₄O₁₅ from the Materials Project", "solid SnO₂ from the Materials Project"]}, "opposite_growth": {"chemical_potentials_from_elements_at_0_K_eV": {"Ba": -2.53}, "in_equilibrium_with": ["elemental Sn", "solid Ba₅Nb₄O₁₅ from the Materials Project", "solid Ba₂SnO₄ from the Materials Project"], "adds_to_formation_energy_eV": 3.21}}, "ground_state": {"method": "r²SCAN", "program": "our DFT code", "energy_above_hull_meV_per_atom": 0, "magnetic_order": "none"}, "notes_on_the_results": {"notes": ["Charges from +2 to −2 were calculated, in a supercell of 87 atoms whose images lie 10.1 Å apart. There, at one mean-value k-point, away from Γ, VASP relaxed 35 defect structures with PBEsol, and then, with r²SCAN, the best at each charge that the defect held. A relaxation stops, often at its first step in the second functional, once it is predicted to gain under 4 meV more in the first or 8 meV in the second, and that gain is counted. One that runs out of steps may have up to 50 meV left. The size correction (after Kumagai and Oba) uses a static permittivity of 20 to 37 by axis. Of three sites it is on the one that is lowest at a charge of −2, by 0.14 and 0.37 eV in PBEsol. Its other charges were started only there, and on another site its levels may differ.", "Aligned by the mean electrostatic potential, HSE06's valence-band top lies 0.74 eV below r²SCAN's, and its conduction-band bottom 0.31 eV above r²SCAN's, whose gap is 3.72 eV with the supercell's settings. These values leave out spin–orbit coupling, which narrows the ground state's gap by 0.02 eV. Unless it is said below, a deep level stays put while those edges move, so its depth changes by that edge's shift.", "The level (+2/−2) takes more than one electron at once (negative U), and there the charge +1 lies 1.13 eV higher, 0 lies 0.30 eV higher and −1 lies 0.00 eV higher with its hole self-trapped (and its self-interaction taken out).", "At a charge of −2, its 12 nearest O (at first 2.84 to 2.91 Å away) move about 0.1 Å outwards. At a charge of +2, one O atom nearby moves 2.3 Å towards the site, and then has 2 Nb at 1.91 to 2.18 Å and 2 Ba at 2.61 to 2.77 Å, while 3 other O atoms move 1.5 to 1.7 Å, and 4 atoms have between them formed 2 O–O bonds of 1.49 Å.", "At a charge of 0 it or the atoms near it can rearrange, but the best such structure that was found misses being stable by 0.30 eV where it comes nearest: one O atom nearby moves 1.4 Å, and then has 1 O at 1.50 Å.", "The following capture's numbers are only for information, and aren't settled, since one of its two states is never stable. At a charge of −1 the defect can capture an electron from the conduction-band bottom, which frees 4.04 eV. The atoms then move, by 2.7 amu^½ Å in mass-weighted distance, and give 1.13 eV to phonons, so the emission peaks at 2.91 eV. Of that relaxation, 0.30 eV is the correction for the cell's size, mostly for the ions' polarisation beyond it. The motion and its forces are only those within the cell. By the forces that set off that motion, the phonons' mean energy is 53 meV, and so the Huang–Rhys factor is 21. That makes the band 0.58 eV wide at half its height in the cold, and 0.65 eV at 300 K. The two states' parabolas cross 1.9 eV up, which is the classical barrier to capture without light. Any error in HSE06's gap passes into these energies. This capture is at the level (−1/−2), 0.73 eV above the valence-band top and 4.04 eV below the conduction-band bottom. That isn't among the levels above, since the state at a charge of −1 misses being stable by 0.00 eV where it comes nearest. In that state the hole traps itself. 64% of its orbital is on one O, with 19% in all on two more O nearby. The first O's 2 bonds to Nb, of 1.92 to 2.23 Å, lengthen by between 0.01 and 0.20 Å, and its 3 bonds to Ba, of 2.91 to 3.12 Å, change by between −0.01 and +0.14 Å.", "At a charge of +2 at least one starting structure didn't settle, or rearranged the whole cell, and is left out. At a charge of 0 or above, the vacancy's holes can bond the anions around it in many ways. So further starting structures brought those anions together, or moved one towards the empty site. The most promising new structures, if any, were also relaxed in r²SCAN, and count where it finds them clearly lower. A still lower one isn't ruled out.", "With the Fermi level at the conduction-band bottom, Sn on Ba's site and a distant vacancy of Sn together cost 2.4 eV less, so there this vacancy may turn into such a pair.", "With the Fermi level at the valence-band top, the formation energy is 4.60 eV at a charge of +1 and 4.93 eV at −1. By these runs those charges are never stable.", "O₂ is taken as no richer than at 1000 K and 1 bar, and all else is at 0 K. With the Fermi level less than 1.94 eV below the conduction-band bottom its energy is below zero, so it would form until it had pushed the Fermi level back."], "on_the_method": {"known_error": "This sort of defect wasn't checked systematically, but donors' levels deeper than 0.1 eV were 0.4 eV from measured ones on average, and anion vacancies' 0.6 eV; formation energies were 0.5 eV off for Schottky and Frenkel pairs, nearly all in halides, and a like calculation of neutral oxygen vacancies was 0.8 eV off."}}, "run_times": {"this_property": ["Our DFT code, r²SCAN single point (29 atoms, 32 k-points): 14 s on 4 vCPUs (AMD EPYC).", "Our DFT code, HSE06 single point with band energies (29 atoms, 16 k-points, bands at 5 k-points): 3.0 min on 16 vCPUs (AMD EPYC).", "Our DFT code, r²SCAN single point with band energies (29 atoms, 50 k-points, bands at 4 k-points): 18 s on 4 vCPUs (AMD EPYC).", "Our DFT code, r²SCAN DFPT Γ-point phonons, permittivity and Born charges with their ground state (29 atoms, 32 k-points, further k-points of its own for the field's response): 1.8 min on 16 vCPUs (AMD EPYC).", "pydefect, finite-size charge corrections, 33 runs: 2 to 8 s each on 4 vCPUs (AMD EPYC), summing to 1.8 min.", "Its runs, timed or not, include those on the perfect crystal, and any on an element, but not those behind its hull of competing phases."]}}